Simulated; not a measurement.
{"formula": "Na2Mo3Te3O16", "space_group": "C2", "property": "quasiparticle band gap", "method": {"name": "G₀W₀ from r²SCAN, without phonons or spin–orbit coupling, but for the values that name the coupling", "program": "dft", "known_error": "In our tests on 47 oxides of early transition metals, G₀W₀ from r²SCAN was nearly always too wide: by 0.3 eV on average against ten band gaps, and by 1.2 against 37 edges of absorption. With Ti, V or Cr that is probably partly because our basis is incomplete."}, "notes": ["For the gap with spin–orbit coupling, each band edge is moved as the coupling moves it in r²SCAN.", "Excitons absorb light below this gap: by some tens of meV in a covalent semiconductor, by up to several tenths of an eV in an oxide, and by 1 to 4 eV where molecular ions or separate groups, such as NO₂⁻ or VO₄³⁻, hold them.", "The DFT code gives the quasiparticle levels, and our own scripts extrapolate them in plane waves and k-points and interpolate them onto a denser mesh of k-points.", "Coordinates of k are in the reciprocal axes of the conventional cell."], "caution": "Some of these results are doubtful; see the notes after them.", "structure": {"cell": {"a": 10.382, "b": 11.29, "c": 7.301, "beta": 127.9}, "sites": [["Na", "2a", 0, 0, 0], ["Na", "2b", 0, 0.3991, 0.5], ["Mo", "2a", 0, 0.4961, 0], ["Mo", "4c", 0.227, 0.6572, 0.4795], ["Te", "2b", 0, 0.9078, 0.5], ["Te", "4c", 0.2194, 0.7454, 1.0005], ["O", "4c", 0.0274, 0.6504, 0.8388], ["O", "4c", 0.0529, 0.4028, 0.8673], ["O", "4c", 0.0629, 0.1595, 0.3244], ["O", "4c", 0.0977, 0.8863, 0.8427], ["O", "4c", 0.1622, 0.794, 0.5693], ["O", "4c", 0.1871, 0.5541, 0.6126], ["O", "4c", 0.2153, 0.5432, 0.2643], ["O", "4c", 0.2416, 0.7848, 0.2656]], "relaxed_in": "r²SCAN", "starting_structure": "a measured one from the Crystallography Open Database"}, "values": {"band_gap_eV": 4.44, "gap_type": "indirect", "valence_top_at": "zone-boundary point k = (0, 0, 0.5)", "conduction_bottom_at": "zone-boundary point k = (1, 0, −0.5)", "least_direct_gap_eV": 4.55, "least_direct_gap_at": "zone-boundary point k = (0, 0, 0.5)", "numerical_error_eV": 0.07, "quasiparticle_weight_at_valence_top": 0.76, "quasiparticle_weight_at_conduction_bottom": 0.77, "gap_between_the_same_states_in_r²SCAN_eV": 2.87, "gap_between_the_same_states_with_bare_exchange_eV": 11.9, "band_gap_with_spin_orbit_eV": 4.4, "least_direct_gap_with_spin_orbit_eV": 4.54}, "measured": ["Measured: band gap 2.95 eV."], "ground_state": {"method": "r²SCAN", "program": "dft", "energy_above_hull_meV_per_atom": 9, "band_gap_eV": 2.8, "band_gap_with_spin_orbit_eV": 2.77, "magnetic_order": "none"}, "notes_on_the_results": {"notes": ["In r²SCAN the conduction-band bottom is at a point near k = (0.39, 0, −0.02), where G₀W₀'s band is too near its own bottom to tell which is lower.", "In r²SCAN, G₀W₀'s two edge states lie 0.06 eV farther apart than r²SCAN's own band edges.", "On 16 k-points, with the screening and the empty bands cut off at 100 eV, G₀W₀'s gap is an unconverged 4.32 eV. Extrapolating the mesh, from 8 and 16 points, changes that by −0.03 eV. Extrapolating the basis, by runs with harder PAW files and cutoffs of up to 260 eV on a coarser mesh, and by a remainder that is fitted to higher cutoffs in small cells, changes it by +0.15 eV. The numerical error is about ±0.07 eV, mostly from the basis."]}, "run_times": {"this_property": ["G₀W₀@r²SCAN quasiparticle energies with their ground state, 4 runs (24 atoms): from 24 s (2 k-points, 869 bands, 100 eV screening cutoff) to 1.8 min (2 k-points, 1,727 bands, 165 eV screening cutoff) on 4 vCPUs (Intel Xeon), summing to 4.8 min.", "G₀W₀@r²SCAN quasiparticle energies with their ground state, 2 runs (24 atoms): 65 s (16 k-points, 869 bands, 100 eV screening cutoff) and 92 s (2 k-points, 3,316 bands, 260 eV screening cutoff) on 16 vCPUs (Intel Xeon).", "r²SCAN single point with band energies, 2 runs (24 atoms, 32 k-points): 21 s (bands at 2 k-points) and 23 s (bands at 4 k-points) on 4 vCPUs (Intel Xeon).", "r²SCAN+SOC single point with band energies (24 atoms, 32 k-points, with a search for the band edges over many further k-points): 52 s on 16 vCPUs (Intel Xeon).", "Together these used 78 vCPU-minutes."]}}